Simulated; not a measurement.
{"formula": "Ba3PbBr8", "space_group": "I4/mmm", "property": "effective masses", "method": {"name": "r²SCAN+rVV10 without spin–orbit coupling or phonons, as the bare bands' conductivity masses, averaged over each edge's carriers at 300 K", "program": "The DFT code and BoltzTraP2 26.3.1", "known_error": "Without spin–orbit coupling, masses in compounds of Tl, Pb, Bi, Po or At can be far off, and in our tests on two lead chalcogenides were about four times the measured ones or more."}, "notes": ["A carrier's mass is the harmonic mean over directions.", "The distance to the next band is the least at one k-point, among the states within 0.1 eV of the edge.", "Spin–orbit coupling on its heavy atoms can change the masses markedly.", "Coordinates of k are in the reciprocal axes of the conventional cell.", "The remaining notes are on the crystal's structure and ground state.", "Without spin–orbit coupling, the gap in r²SCAN+rVV10 of a halide of Tl or Pb is typically about 10% too narrow.", "With spin–orbit coupling a gap in r²SCAN+rVV10 is usually too narrow, so it needn't be nearer the real one than the gap without."], "values": {"electron_mass_mₑ": 0.96, "electron_masses_by_direction_mₑ": {"in the ab plane": 0.65, "along c": 18}, "electron_density_of_states_mass_mₑ": 3.9, "effective_density_of_conduction_states_at_300_K_per_cm3": 1.9e+20, "conduction_bottom_at": "near k = (0.52, 0, 0)", "distance_to_the_next_conduction_band_eV": 0.21, "hole_mass_mₑ": 1.1, "hole_masses_by_direction_mₑ": {"in the ab plane": 1.2, "along c": 1.0}, "hole_density_of_states_mass_mₑ": 3.5, "effective_density_of_valence_states_at_300_K_per_cm3": 1.6e+20, "valence_top_at": "Γ", "distance_to_the_next_valence_band_eV": 0.0}, "structure": {"cell": {"a": 7.578, "c": 15.139}, "sites": [["Ba", "2a", 0, 0, 0], ["Ba", "4d", 0, 0.5, 0.25], ["Pb", "2b", 0, 0, 0.5], ["Br", "16m", 0.2442, 0.2442, 0.3776]], "relaxed_in": "r²SCAN+rVV10", "starting_structure": "a calculated one, made by putting other elements into a structure from the Materials Project or the Crystallography Open Database and relaxing it with the learned potential PET-OMat"}, "ground_state": {"method": "r²SCAN+rVV10", "program": "dft", "energy_above_hull_meV_per_atom": 35, "magnetic_order": "none"}, "run_times": {"this_property": ["r²SCAN+rVV10 single point with band energies, 2 runs (12 atoms, 3×3×3 k-mesh): 7 s (bands at 1 k-point) and 13 s (bands at 20 k-points) on 4 vCPUs (Intel Xeon).", "r²SCAN+rVV10 single point with band energies, 5 runs (12 atoms, 3×3×3 k-mesh): from 6 s (bands at 128 k-points) to 17 s (bands at 320 k-points) on 16 vCPUs, summing to 58 s.", "BoltzTraP2, band interpolation and Boltzmann transport (12 atoms, 13 bands, 467 irreducible k-points): 10 s on 4 vCPUs (AMD EPYC).", "Together these used 17 vCPU-minutes."]}}